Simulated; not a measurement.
{"formula": "Ba3NbO6", "space_group": "P1", "property": "surface energy and band edges", "of": {"face": "(0 1 0)", "terminations": ["O, with Ba at 1.28 Å beneath it as cut", "BaO, with O at 0.43 Å beneath it as cut"]}, "method": {"name": "r²SCAN on a slab", "program": "dft"}, "notes": ["Those differ slightly, which adds to the error of any difference between the runs, and can by itself fail a check.", "The cut breaks 17.4 Ba–O (2.57 to 3.07 Å) and 2.9 Nb–O (2.06 Å) bonds per nm², besides 2.9 Ba–O (3.42 Å) contacts, for the two new faces together.", "The slab's two sides differ, so its energy and stress are their means, and any pair of numbers is in the order of the terminations.", "The slab is bare and stoichiometric. A learned potential (PET-OMat) chose its cut.", "The remaining notes are on the crystal's structure and ground state.", "Where the moments lie on non-metals, the gap in r²SCAN can be far narrower than a hybrid functional's.", "r²SCAN can choose the wrong magnetic order, or give one to a crystal that really has none."], "caution": "Some of these results are doubtful; see the notes after them.", "structure": {"cell": {"a": 6.105, "b": 6.125, "c": 6.422, "alpha": 61.35, "beta": 61.5, "gamma": 61.22}, "sites": [["Ba", "1a", 0, 0, 0], ["Ba", "1a", 0.2155, 0.2688, 0.2811], ["Ba", "1a", 0.4578, 0.5027, 0.5597], ["Nb", "1a", 0.7297, 0.7628, 0.754], ["O", "1a", 0.4335, 0.9141, 0.6162], ["O", "1a", 0.4518, 0.6162, 0.1041], ["O", "1a", 0.5121, 0.0171, 0.9593], ["O", "1a", 0.8624, 0.4571, 0.6536], ["O", "1a", 0.9048, -0.0029, 0.4729], ["O", "1a", 0.9976, 0.594, 0.9234]], "relaxed_in": "r²SCAN", "starting_structure": "a calculated one from the Alexandria database", "slab": {"atoms": 40, "thickness_A": 20.3, "surface_cell": {"a": 6.11, "b": 6.42, "gamma": 118.5}}}, "values": {"mean_surface_energy_J_per_m2": null, "ionisation_energy_eV": null, "electron_affinity_eV": null}, "ground_state": {"method": "r²SCAN", "program": "dft", "energy_above_hull_meV_per_atom": 93, "magnetic_order": "ferromagnetic", "kind_of_order_is_decided_in_this_method": false}, "notes_on_the_results": {"notes": ["As cut, the slab has an electric field inside, from a polar cut or from charge that passes between its sides, and it wasn't relaxed. Another termination of this face needn't have one. Such a field tilts a slab's levels, and makes its energy depend on its thickness. So its figures are unreliable, and none is given as a value.", "The remaining notes are on the crystal's structure and ground state.", "The magnetic order is undecided, since the lowest states are too close to rank with confidence.", "The gap depends on the order: in r²SCAN and on the same k-points, another state, with opposed spins and no net moment, has a gap that is 0.05 eV wider."], "on_the_method": {"known_error": "None applies, since it gives no value."}}, "run_times": {"this_property": ["The learned potential PET-OMat, first guess at the structure, which DFT may not use (10 atoms): 11 s on 4 vCPUs (AMD EPYC).", "The learned potential PET-OMat, screening and relaxations of candidate slabs, 6 runs (at most 96 atoms): from 81 s (1 face) to 4.4 min (12 faces) on 16 vCPUs, summing to 13 min.", "r²SCAN single point, 35 runs (spin-polarised): from 9 s (20 atoms, 40 k-points) to 19 min (80 atoms, 54 k-points, cell with vacuum) on 16 vCPUs, summing to 2.4 h.", "r²SCAN single point, 3 runs (spin-polarised, cell with vacuum): from 13 min (100 atoms, 45 k-points) to 19 min (120 atoms, 35 k-points) on 32 vCPUs (AMD EPYC), summing to 47 min.", "r²SCAN single point, 3 runs (10 atoms, 80 k-points, spin-polarised): 24 to 27 s each on 4 vCPUs (AMD EPYC), summing to 75 s.", "r²SCAN relaxation in a fixed cell, 7 runs (spin-polarised, cell with vacuum): from 65 s (40 atoms, 6 k-points, 8 steps) to 21 min (100 atoms, 8 k-points, 25 steps) on 16 vCPUs (AMD EPYC), summing to 59 min.", "r²SCAN single point, 2 runs (spin-polarised): 4 s (20 atoms, 120 k-points) and 6 s (10 atoms, 1,323 k-points) on one H100 GPU.", "r²SCAN single point with band energies, 3 runs (spin-polarised, cell with vacuum): from 10 min (120 atoms, 12 k-points, bands at 17 k-points) to 12 min (60 atoms, 63 k-points, bands at 20 k-points) on 16 vCPUs (AMD EPYC), summing to 34 min.", "r²SCAN single point with band energies (10 atoms, 48 k-points, bands at 1 k-point, spin-polarised): 22 s on 4 vCPUs (AMD EPYC).", "HSE06 single point with band energies (10 atoms, 48 k-points, bands at 7 k-points, spin-polarised): 3.0 min on 16 vCPUs (AMD EPYC).", "HSE06 single point (40 atoms, 12 k-points, spin-polarised, cell with vacuum): 5.9 min on 16 vCPUs (AMD EPYC).", "r²SCAN single point, 2 runs (40 atoms, spin-polarised, cell with vacuum): 2.9 min (16 k-points) and 14 min (81 k-points) on 16 vCPUs (AMD EPYC).", "Together these used 99 vCPU-hours and 10 s of an H100.", "These runs were for 10 cuts of its faces together."]}}